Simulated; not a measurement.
{"property": "segregation of a dopant, solute or vacancy to a planar fault", "host": "Ru", "host_structure": "fcc", "fault": "intrinsic stacking fault on (1 1 1)", "guest": "W on a site of Ru", "series": ["Guests on sites of Ru at the intrinsic stacking fault on (1 1 1) in fcc Ru"], "definition": "A segregation energy is that of the cell with the guest at a site, less that with it at the reference, 12.0 Å from the fault's middle. A negative one means that the fault binds the guest.", "method": "r²SCAN in VASP 6.6.1, with plane waves and PAW, in a fixed periodic cell of 132 sites, in which the faults lie 24 Å apart and the guest 9.3 Å from its images. The learned potential PET-MAD, which knows no charge, relaxed 15 starts, with the guest or its neighbours pushed off each site. r²SCAN relaxed every atom, from each ideal site, with no shake to break a start's symmetry. It took the PAW files Ru and W_sv_GW, and our own optimiser moved the atoms. Any Bader charges are critic2's, on VASP's grid, and any moments are within the PAW spheres. The plane waves had a cutoff of 400 eV, with Gaussian smearing of 0.2 eV, and energies are taken to zero width. It was relaxed on 4×4×1 k-points, and its energy is on 7×7×2. Each final structure was run with and without spin, on the coarser mesh, and the lower state kept. PBEsol and RPBE repeated the main sites as single points on r²SCAN's structures, at 400 and 400 eV. The structures were scaled by 0.993 for PBEsol and 1.009 for RPBE, which brings the pure host to that functional's own volume. There is no spin–orbit coupling, and no vibration or temperature. Neighbours are listed out to 3.27 Å, or to 1.22 times the nearest one's distance if that is more. The clean fault's and the perfect crystal's values are from smaller cells, with their own meshes and cutoffs.", "known_errors": "No segregation energy has been checked directly. The changes that they imply in an intrinsic fault's energy missed their check against four measured alloys of Cu and Ag, with 5 to 10% of solute: all fell, as measured, but the median error was 75% (8 mJ/m²), and the three of Cu fell too far. Wider or longer cells, or denser k-meshes, moved the energies of ten substitutional solutes in nonmagnetic elemental metals by 0.005 eV (5%) on average, and at most by 0.02. Larger cells weren't tried in compounds. A search with three times the starts and no symmetry changed one of 13 cases drawn at random, none of them an interstitial, by over 0.01 eV. That was Ni in TiN, by 0.06, which can leave its site in several directions. A metal's expansion is an estimate, corrected by the finer mesh's stress and a guessed stiffness, and can differ by 0.05 Å from its relaxed structure's. Any checks and tests that are quoted were made in another program, our DFT code, on like cells. On six nonmagnetic solutes in metals, the two programs' segregation energies differed on average by 0.005 eV (6%) in r²SCAN, and 0.006 (9%) in PBEsol and RPBE.", "segregation_energy_on_the_site_nearest_the_fault's_middle_eV": {"r2SCAN": 0.033, "PBEsol": 0.046, "RPBE": 0.032}, "agreement": "The methods agree on the sign. They span 0.014, or 38% of their mean size.", "lowest_site_near_the_fault": {"height_ang": -5.43, "segregation_energy_eV": {"r2SCAN": -0.011, "PBEsol": -0.012, "RPBE": -0.011}}, "sites": [{"height_ang": -1.05, "segregation_energy_eV": {"r2SCAN": 0.033, "PBEsol": 0.046, "RPBE": 0.032}, "r2SCAN": {"without_the_guest": {"stacking": "hexagonal", "neighbours_ang": "3 Ru at 2.614, 3 Ru at 2.658, 6 Ru at 2.677"}, "neighbours_ang": "3 Ru at 2.627, 3 Ru at 2.680, 6 Ru at 2.687", "move_off_the_site_ang": 0.01, "bader_charge_e": 0.9, "segregation_on_the_coarser_mesh_eV": -0.003}}, {"height_ang": -3.22, "segregation_energy_eV": {"r2SCAN": 0.029, "PBEsol": 0.022, "RPBE": 0.024}, "r2SCAN": {"without_the_guest": {"stacking": "cubic", "neighbours_ang": "3 Ru at 2.658, 6 Ru at 2.677, 3 Ru at 2.696"}, "neighbours_ang": "3 Ru at 2.685, 9 Ru at 2.692", "move_off_the_site_ang": 0.02, "bader_charge_e": 0.9, "segregation_on_the_coarser_mesh_eV": 0.011}}, {"height_ang": -5.43, "segregation_energy_eV": {"r2SCAN": -0.011, "PBEsol": -0.012, "RPBE": -0.011}, "r2SCAN": {"without_the_guest": {"stacking": "cubic", "neighbours_ang": "3 Ru at 2.666, 6 Ru at 2.677, 3 Ru at 2.696"}, "neighbours_ang": "3 Ru at 2.681, 6 Ru at 2.687, 3 Ru at 2.715", "move_off_the_site_ang": 0.0, "bader_charge_e": 0.9, "segregation_on_the_coarser_mesh_eV": -0.022}}, {"height_ang": -9.79, "segregation_energy_eV": {"r2SCAN": 0.012}, "r2SCAN": {"without_the_guest": {"stacking": "cubic", "neighbours_ang": "9 Ru at 2.676, 3 Ru at 2.682"}, "neighbours_ang": "9 Ru at 2.689, 3 Ru at 2.698", "move_off_the_site_ang": 0.0, "bader_charge_e": 0.9, "segregation_on_the_coarser_mesh_eV": 0.001}}, {"height_ang": -11.97, "role": "the reference", "stands_at_eV": 0.0, "r2SCAN": {"without_the_guest": {"stacking": "cubic", "neighbours_ang": "12 Ru at 2.676"}, "neighbours_ang": "6 Ru at 2.687, 6 Ru at 2.694", "move_off_the_site_ang": 0.0, "bader_charge_e": 0.9}}], "change_in_the_fault's_energy_for_each_percent_of_those_sites_mJ_per_m2": {"about": "It's an estimate for dilute guests spread at random, with no segregation. One part sums the energies on the 6 atomic planes of Ru nearest the fault, and is uncertain by about 1.9, from the reference alone. The other is from the fault's own stress, as each per cent changes the lattice by +0.061%, taken as alike along all axes.", "r2SCAN": -1.7, "its_parts": {"from_the_sites": 2.6, "from_the_lattice": -4.3}}, "relaxation_volume_at_the_reference_from_the_cell's_pressure_r2SCAN_ang3": 2.5, "clean_fault_r2SCAN": {"energy_mJ_per_m2": -605, "expansion_along_the_normal_ang": -0.1, "volume_for_each_site_ang3": 13.51}, "perfect_crystal_r2SCAN": {"space_group": "Fm-3m (225)", "unstrained_cell_to_which_the_indices_refer": {"a_ang": 3.786, "b_ang": 3.786, "c_ang": 3.786, "alpha": 90.0, "beta": 90.0, "gamma": 90.0}, "bulk_modulus_at_fixed_shape_and_sites_GPa": 333}, "structures_r2SCAN": {"about": "The atoms are those nearest the guest, in Å from it, with z along the fault's normal.", "cell_ang": [[8.031, -4.637, 0.0], [0.0, 9.273, 0.0], [0.0, 0.0, 23.945]], "at_a_height_of_-1.05_ang": ["W 0.000 0.000 0.000", "Ru 1.347 0.778 2.117", "Ru 0.000 -1.555 2.117", "Ru -1.347 0.778 2.117", "Ru 1.353 0.781 -2.177", "Ru 0.000 -1.563 -2.177", "Ru -1.353 0.781 -2.177", "Ru 1.337 2.330 0.000", "Ru 2.687 -0.008 0.000", "Ru -1.350 -2.323 0.000", "Ru 1.350 -2.323 0.000", "Ru -2.687 -0.008 0.000", "Ru -1.337 2.330 0.000", "Ru -2.676 -1.545 2.114", "Ru 2.676 -1.545 2.114", "Ru 0.000 3.090 2.114", "Ru -2.673 -1.543 -2.165", "Ru 2.673 -1.543 -2.165", "Ru 0.000 3.086 -2.165", "Ru 0.000 0.000 4.254", "Ru 2.677 3.090 2.113", "Ru 4.015 0.773 2.113", "Ru -1.338 -3.863 2.113", "Ru 1.338 -3.863 2.113", "Ru -4.015 0.773 2.113", "Ru -2.677 3.090 2.113", "Ru 2.681 3.087 -2.158", "Ru 4.014 0.778 -2.158", "Ru -1.333 -3.865 -2.158", "Ru 1.333 -3.865 -2.158"], "at_the_reference": ["W 0.000 0.000 0.000", "Ru 1.344 2.327 0.000", "Ru 2.687 0.000 0.000", "Ru -1.344 -2.327 0.000", "Ru 1.344 -2.327 0.000", "Ru -2.687 0.000 0.000", "Ru -1.344 2.327 0.000", "Ru 1.345 0.777 -2.201", "Ru -1.345 -0.777 2.201", "Ru 1.345 -0.777 2.201", "Ru 0.000 -1.553 -2.201", "Ru 0.000 1.553 2.201", "Ru -1.345 0.777 -2.201", "Ru 2.672 1.543 2.184", "Ru -2.672 -1.543 -2.184", "Ru 0.000 -3.085 2.184", "Ru 2.672 -1.543 -2.184", "Ru -2.672 1.543 2.184", "Ru 0.000 3.085 -2.184", "Ru 4.015 2.318 0.000", "Ru 0.000 4.637 0.000", "Ru 4.015 -2.318 0.000", "Ru 2.680 -3.091 2.188", "Ru 1.337 -3.867 -2.188", "Ru -1.337 3.867 2.188", "Ru -2.680 3.091 -2.188", "Ru 1.337 0.772 4.383", "Ru -1.337 -0.772 -4.383", "Ru 0.000 -1.544 4.383", "Ru 1.337 -0.772 -4.383"]}, "run_times": ["r²SCAN relaxation of the perfect crystal, in VASP (1 atoms): 294 s on 16 vCPUs (AMD EPYC).", "r²SCAN relaxation of a fault, with single points of it and of the perfect crystal, in VASP (11 atoms): 1,839 s on 32 vCPUs (AMD EPYC).", "a search of a guest's sites and forms on the learned potential PET-MAD (132 atoms): 44 s on 16 vCPUs (Intel Xeon).", "r²SCAN runs of the wide cell without a guest, in VASP, 2 runs (132 atoms): 3,768 to 8,462 s each on 32 vCPUs (AMD EPYC).", "r²SCAN relaxation and single point of a guest at one site, in VASP, 5 runs (132 atoms): 6,251 to 16,231 s each on 32 vCPUs (AMD EPYC, Intel Xeon).", "PBEsol search for the perfect crystal's volume, in VASP (1 atoms): 49 s on 16 vCPUs (AMD EPYC).", "PBEsol single points on r²SCAN's structures, in VASP, 4 runs (132 atoms): 3,463 to 4,202 s each on 32 vCPUs (AMD EPYC).", "RPBE search for the perfect crystal's volume, in VASP (1 atoms): 65 s on 16 vCPUs (AMD EPYC).", "RPBE single points on r²SCAN's structures, in VASP, 4 runs (132 atoms): 3,398 to 4,833 s each on 32 vCPUs (AMD EPYC)."]}